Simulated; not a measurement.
{"formula": "AgAu5Zn8", "space_group": "I-4", "property": "plasma frequency and Fermi velocity", "method": {"name": "r²SCAN", "program": "The DFT code and BoltzTraP2 26.3.1", "known_error": "In our tests on 28 metals, its plasma frequencies missed the measured ones by 13% in the median and were mostly too high, most of all in the magnets Fe and FeSn, at 1.7 and 2.6 times the measured."}, "notes": ["BoltzTraP2 interpolated the bands from 1062 irreducible k-points. The sums over the Fermi surface are at 300 K, without spin–orbit coupling. The plasma frequency is Drude's, unscreened. All electrons are taken to have one mean free path λ, which isn't calculated. Correlations that make electrons heavier are left out."], "structure": {"cell": {"a": 7.359, "c": 8.456}, "sites": [["Ag", "2a", 0, 0, 0], ["Au", "2c", 0, 0.5, 0.25], ["Au", "8g", 0.1399, 0.2842, 0.6677], ["Zn", "8g", 0.0726, 0.1666, 0.3536], ["Zn", "8g", 0.0981, 0.3402, 0.986]], "relaxed_in": "r²SCAN", "starting_structure": "a calculated one from the Alexandria database"}, "values": {"plasma_frequency_eV": 5.55, "rms_fermi_velocity_1e5_m_per_s": 8.35, "resistivity_times_mean_free_path_1e-16_ohm_m2": 14.5, "lowest_plasma_frequency_eV": 5.16, "highest_plasma_frequency_eV": 6.25, "resistivity_times_mean_free_path_along_best_axis_1e-16_ohm_m2": 11.5, "resistivity_times_mean_free_path_along_worst_axis_1e-16_ohm_m2": 16.6}, "ground_state": {"method": "r²SCAN", "program": "dft", "energy_above_hull_meV_per_atom": 72, "magnetic_order": "none"}, "notes_on_the_results": {"notes": ["The plasma frequency is 5.16 eV in the ab plane and 6.25 along c, with a root mean square of 5.55. On their own k-mesh, these sums have 0.28 states per eV and atom at the Fermi level.", "The resistivity times λ is 16.6 × 10⁻¹⁶ Ω m² in the ab plane and 11.5 along c, with a harmonic mean of 14.5."]}, "run_times": {"this_property": ["r²SCAN single point with band energies, 8 runs (14 atoms, 192 k-points): from 11 s (bands at 52 k-points) to 1.9 min (bands at 531 k-points) on 16 vCPUs (Intel Xeon), summing to 8.4 min.", "BoltzTraP2, band interpolation and Boltzmann transport, 4 runs (14 atoms): from 11 s (6 bands, 52 irreducible k-points) to 18 s (7 bands, 1,062 irreducible k-points) on 4 vCPUs (Intel Xeon), summing to 58 s.", "Together these used 2.3 vCPU-hours."]}}